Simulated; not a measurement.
{"series": "Guests making the same hops into vacancies of amorphous Pd₇₈Cu₆Si₁₆, in which only the guest changes", "guest": "Bi", "host": "amorphous Pd₇₈Cu₆Si₁₆", "what": "One Bi atom on a site of Pd, hopping into a vacancy of that site's element beside it. A real glass needn't diffuse by vacancies, which can close up, above all when it's warm.", "method": "Plane-wave PAW DFT in our DFT code, in neutral cells at the host's own lattice, with a Gaussian smearing of 0.1 eV and no vibrational terms. r²SCAN relaxed the atoms to about 0.025 eV/Å, and ran climbing-image elastic bands to 0.06, at the one k-point (¼, ¼, ¼) and without the program's default test that a top has only one unstable direction. Its energies are single points with a search for lower electronic states, on a shifted 2×2×2 mesh, with a smooth cutoff centred on 510 eV, and are extrapolated to no smearing. PBEsol and RPBE have the same structures, scaled to the host's volume in that functional, with no relaxation or search of their own, so a very low barrier can come out negative. They start from r²SCAN's state, or for a foreign guest from V to Ni afresh, with a moment on it.", "search": "The learned potential PET-MAD-S 1.6 tried 24 random vacancies, each with up to three of its nearest like atoms. 19 stayed open at both ends of a hop with a barrier, and each took its easiest such hop. r²SCAN ran 12 of them for the host's own atom, and these are among those that it confirmed. So they aren't a fair sample of all its sites, and probably favour that atom over a guest. A guest starts from that atom's band. The potential also relaxed three bowed paths for it, and r²SCAN ran the lowest that went another way, if that was about as low. Other neighbours' hops, and the vacancy's way back round the guest, weren't tried.", "definitions": "The substitution energy is that of exchanging a host atom for the guest, with both elements as reservoirs. It and the binding count from any lower state to which the host relaxed once its atom was put back (host_settled_by_eV). A vacancy's formation energy is against its own element too. The binding is positive where the guest makes the vacancy cheaper to form. The barrier is the path's top over its start. The activation over the host's own atom is the guest's barrier, less that atom's on the same hop and less the binding. An element's reference is its crystal, relaxed in each functional: rhombohedral Bi; face-centred cubic Pd (μB an atom: 0.4 in r²SCAN, 0.2 in PBEsol, 0.4 in RPBE, though the real metal is no magnet). A rate is (kT/h) exp(−barrier/kT), with that prefactor assumed, for a guest that is already at the start. It ignores the hop back, and so is no rate of diffusion. Neighbours lie within 0.45 Å of the sum of the two covalent radii. Charges and volumes are Bader's, and are null where the program warned of unstable basins at or beside the guest, and for Be, whose charges proved erratic. Moments are Hirshfeld's, and in a host that is otherwise no magnet a small one on the cell alone may be an artefact. atoms_near lists those within 3.6 Å of the guest, by their x, y and z from it in Å. band is at the one k-point, and gives each image's distance of the guest from its start in Å, and its energy in eV. Of the other bands, an unfinished one was usually stopped as too high, so its top is no saddle, and one to no well ends under 0.05 eV below its top. band's_warnings are the program's own codes. estimated_change_at_a_relaxed_volume_eV comes from the pressures and the bulk modulus, and isn't included in any value.", "lab_check": "This missed its check. In 16 cases in Pd–Cu–Si and Fe–Ni–B glasses, changes between guests in the main method's mean activation over the host's own atom were set against those in measured activation energies of diffusion (as tabulated by Faupel et al., Rev. Mod. Phys., 2003). They were off by a mean of 0.92 eV, or 105% of their measured size, and 20 of the 45 over 0.3 eV had the right sign. No barrier, binding, substitution energy or vacancy's energy was checked by itself.", "known_errors": "Sites differ, and one guest's barriers in one host scatter by a median 60% of their mean. A missed path leaves a barrier too high. Twice as many bowed paths from another seed moved 48 barriers by a mean of 0.000 eV (0.0% of their mean size). Going from the one k-point to the mesh moved 1309 barriers of voids and vacancies by a mean of 0.05 eV (5% of their mean size), and a 3×3×3 mesh then moved 16 voids' barriers by a mean of 0.02 eV (1% of their mean size). VASP's r²SCAN, on the same structures, differed from 23 barriers by a mean of 0.005 eV (0.5% of their mean size). The test of a top's order left 13 voids' barriers unchanged, 12 of them in metallic glasses. Three more, in trial cells of nitrides, gave no comparison, as the repeat found a lower start. No larger cell was tried.", "the_host": {"cells": "3 periodic cells with no surface, chosen from four or five for a low energy and no strong Bragg peak, though so small a cell can be partly ordered or demixed. Learned potentials quenched them from the melt (NEP89, under 1 GPa, at about 2 and 30 K/ps). The learned PET-MAD-S 1.6 annealed each briefly and kept whichever of 480 or more local disturbances, swaps of unlike atoms among them, lowered it, and r²SCAN relaxed it to about zero stress. Such a glass can still settle further, and a deposited film can be more porous, less pure or crystalline.", "atoms_in_a_cell": {"Cu": 6, "Pd": 78, "Si": 16}, "in_r²SCAN_without_spin": {"density_g_cm3": 10.33, "one_cell's_rough_bulk_modulus_GPa": 170, "states_at_the_Fermi_level_per_eV_and_atom": 0.42, "mean_Bader_charges_e": {"Cu": 0.23, "Pd": -0.25, "Si": 1.13}}}, "over_the_hops": {"on_Pd_sites": {"substitution_energy_eV": {"count": 4, "mean": {"r²SCAN": 0.59, "PBEsol": 0.42, "RPBE": 0.47}, "r²SCAN's_range": [0.33, 0.86], "r²SCAN's_standard_error": 0.12, "methods'_agreement_beyond_0.05_eV": {"on_each_member's_sign": {"agree": 4, "disagree": 0}, "on_each_pair's_order": {"agree": 6, "disagree": 0}}}, "binding_to_the_vacancy_eV": {"count": 2, "mean": {"r²SCAN": 0.27, "PBEsol": 0.28, "RPBE": 0.26}, "r²SCAN's_range": [0.18, 0.35], "r²SCAN's_standard_error": 0.09, "methods'_agreement_beyond_0.05_eV": {"on_each_member's_sign": {"agree": 2, "disagree": 0}, "on_each_pair's_order": {"agree": 1, "disagree": 0}}}, "barrier_eV": {"count": 2, "mean": {"r²SCAN": 0.51, "PBEsol": 0.63, "RPBE": 0.45}, "r²SCAN's_range": [0.46, 0.56], "r²SCAN's_standard_error": 0.05, "methods'_agreement_beyond_0.05_eV": {"on_each_member's_sign": {"agree": 2, "disagree": 0}, "on_each_pair's_order": {"agree": 1, "disagree": 0}}}, "activation_over_the_host's_own_atom_eV": {"count": 1, "mean": {"r²SCAN": -0.14, "PBEsol": -0.14, "RPBE": -0.12}, "methods'_agreement_beyond_0.05_eV": {"on_each_member's_sign": {"agree": 1, "disagree": 0}}}}}, "hops": [{"hop": 1, "cell": 1, "between_sites_of": "Pd", "no_binding": "Beside the vacancy the guest led to an arrangement that is lower for the host's own atom too, and that gain would count as binding.", "doubts": ["Some of these results are doubtful; see the notes after them."], "barrier_eV": {"r²SCAN": 0.56, "PBEsol": 0.72, "RPBE": 0.49}, "end_over_start_eV": {"r²SCAN": -0.39, "PBEsol": -0.45, "RPBE": -0.31}, "substitution_energy_eV": {"r²SCAN": 0.33, "PBEsol": 0.18, "RPBE": 0.21}, "barrier_of_the_host's_own_atom_eV": {"r²SCAN": 0.26, "PBEsol": 0.37, "RPBE": 0.22}, "vacancy's_formation_energy_with_no_guest_eV": {"r²SCAN": 0.85, "PBEsol": 0.96, "RPBE": 0.75}, "log10_of_the_hop's_rate_per_s": {"100 °C": {"r²SCAN": 5.3, "PBEsol": 3.1, "RPBE": 6.2, "spread": 3.1}, "400 °C": {"r²SCAN": 8.9, "PBEsol": 7.7, "RPBE": 9.4, "spread": 1.7}}, "in_r²SCAN": {"with_no_vacancy": {"distance_from_the_site_Å": 0.4, "neighbours": {"Pd": {"count": 11, "shortest_Å": 2.73, "mean_Å": 2.88}, "Si": {"count": 1, "shortest_Å": 3.02, "mean_Å": 3.02}}, "charge_e": 0.7, "volume_Å³": 18.3, "moment_μB": 0.0}, "at_the_start": {"neighbours": {"Pd": {"count": 9, "shortest_Å": 2.73, "mean_Å": 2.86}, "Si": {"count": 1, "shortest_Å": 3.01, "mean_Å": 3.01}}, "charge_e": 0.68, "volume_Å³": 19.6, "moment_μB": 0.0, "atoms_near": "Pd 1.95 1.91 -0.14; Pd -2.35 -1.40 0.02; Pd 2.52 -1.01 -0.51; Pd 0.15 -2.70 -0.64; Pd -1.70 2.04 -1.01; Pd -2.20 0.82 1.60; Pd 2.00 0.14 2.07; Pd 0.79 -0.93 -2.72; Si -0.25 0.87 2.87; Si -1.26 0.51 -2.81; Pd 0.62 1.83 -2.58; Pd 1.20 -2.48 1.97"}, "at_the_top": {"neighbours": {"Pd": {"count": 8, "shortest_Å": 2.63, "mean_Å": 2.77}, "Si": {"count": 1, "shortest_Å": 2.86, "mean_Å": 2.86}}, "charge_e": 0.68, "volume_Å³": 19.5, "moment_μB": 0.0, "atoms_near": "Pd -2.20 -0.21 -1.43; Pd 1.71 -1.64 1.15; Pd -1.97 1.77 0.64; Pd 0.55 -2.24 -1.46; Pd 2.43 -0.09 -1.34; Pd 2.24 1.00 1.32; Pd -1.46 -2.36 0.23; Si 0.21 2.57 1.22; Pd 1.53 2.61 -0.82"}, "moving_most_across_the_top": "the guest", "at_the_end": {"neighbours": {"Pd": {"count": 9, "shortest_Å": 2.65, "mean_Å": 2.81}}, "charge_e": 0.65, "volume_Å³": 19.2, "moment_μB": 0.0}, "jump_Å": 2.35, "neighbours_left_behind": 6, "other_atoms_that_moved_over_1_Å": ["Si 1.7"], "band": [[0.0, 0.0], [0.5, 0.41], [1.3, 0.51], [2.3, 0.2], [2.4, 0.06], [2.4, -0.16], [2.4, -0.32]], "moved_with_spin": false, "rise_in_the_cell's_pressure_from_start_to_top_GPa": 0.43, "estimated_change_at_a_relaxed_volume_eV": {"barrier": -0.01}}, "notes_on_the_results": {"doubts": ["At the start, a host atom lies over 1 Å from its place in the hop of the host's own atom.", "At the end, a host atom lies over 1 Å from its place in the hop of the host's own atom."]}}, {"hop": 2, "cell": 1, "between_sites_of": "Pd", "barrier_eV": {"r²SCAN": 0.46, "PBEsol": 0.54, "RPBE": 0.4}, "end_over_start_eV": {"r²SCAN": -0.09, "PBEsol": -0.06, "RPBE": -0.08}, "substitution_energy_eV": {"r²SCAN": 0.7, "PBEsol": 0.5, "RPBE": 0.61}, "binding_to_the_vacancy_eV": {"r²SCAN": 0.35, "PBEsol": 0.36, "RPBE": 0.34}, "activation_over_the_host's_own_atom_eV": {"r²SCAN": -0.14, "PBEsol": -0.14, "RPBE": -0.12}, "barrier_of_the_host's_own_atom_eV": {"r²SCAN": 0.25, "PBEsol": 0.32, "RPBE": 0.18}, "vacancy's_formation_energy_with_no_guest_eV": {"r²SCAN": 1.24, "PBEsol": 1.41, "RPBE": 1.12}, "log10_of_the_hop's_rate_per_s": {"100 °C": {"r²SCAN": 6.6, "PBEsol": 5.6, "RPBE": 7.5, "spread": 1.9}, "400 °C": {"r²SCAN": 9.7, "PBEsol": 9.1, "RPBE": 10.2, "spread": 1.1}}, "in_r²SCAN": {"with_no_vacancy": {"distance_from_the_site_Å": 0.2, "neighbours": {"Pd": {"count": 10, "shortest_Å": 2.68, "mean_Å": 2.88}}, "charge_e": 0.7, "volume_Å³": 18.5, "moment_μB": 0.0}, "at_the_start": {"neighbours": {"Pd": {"count": 8, "shortest_Å": 2.64, "mean_Å": 2.8}}, "charge_e": 0.7, "volume_Å³": 19.2, "moment_μB": 0.0, "atoms_near": "Pd -2.38 -0.84 -0.77; Pd -0.73 -1.75 1.91; Pd -2.00 1.60 0.96; Pd 1.55 -0.08 2.26; Pd 2.36 1.36 -0.33; Pd 0.38 1.61 -2.24; Pd 1.97 -0.94 -1.77; Si 2.89 -0.98 0.46; Pd -0.68 -1.47 -2.85; Si 0.02 2.43 2.20; Si -1.88 1.00 -2.53; Cu -1.31 -3.13 -0.35; Pd 0.57 3.37 0.09; Pd -1.05 0.71 3.34"}, "at_the_top": {"neighbours": {"Cu": {"count": 1, "shortest_Å": 2.82, "mean_Å": 2.82}, "Pd": {"count": 6, "shortest_Å": 2.58, "mean_Å": 2.75}, "Si": {"count": 1, "shortest_Å": 3.0, "mean_Å": 3.0}}, "charge_e": 0.67, "volume_Å³": 20.3, "moment_μB": 0.0, "atoms_near": "Pd -1.24 -0.22 2.26; Pd 2.01 0.53 -1.65; Pd -2.57 0.60 -0.50; Pd 1.68 -1.30 1.82; Cu -1.94 -2.05 -0.07; Pd -0.85 0.09 -2.73; Pd 1.04 1.45 2.34; Si 2.78 0.79 0.79; Si 1.12 -1.52 -2.50; Pd 2.00 2.82 -0.10; Pd 2.70 -2.10 -0.75; Pd -0.82 -2.74 -2.18"}, "moving_most_across_the_top": "the guest", "at_the_end": {"neighbours": {"Cu": {"count": 1, "shortest_Å": 2.79, "mean_Å": 2.79}, "Pd": {"count": 9, "shortest_Å": 2.66, "mean_Å": 2.88}, "Si": {"count": 1, "shortest_Å": 2.97, "mean_Å": 2.97}}, "charge_e": 0.66, "volume_Å³": 19.8, "moment_μB": 0.0}, "jump_Å": 2.49, "neighbours_left_behind": 4, "other_atoms_that_moved_over_1_Å": ["Cu 1.4"], "band": [[0.0, 0.0], [0.2, 0.01], [0.4, 0.06], [1.0, 0.32], [1.5, 0.47], [1.9, 0.36], [2.4, 0.06], [2.5, -0.03]], "moved_with_spin": false, "rise_in_the_cell's_pressure_from_start_to_top_GPa": 0.23, "estimated_change_at_a_relaxed_volume_eV": {"barrier": -0.01}}}, {"hop": 3, "cell": 3, "between_sites_of": "Pd", "no_barrier": "From both sites the guest relaxed to within 1 Å of one place, so it makes no hop between them.", "no_binding": "The guest's places with and without the vacancy are 2.1 Å apart, so the difference between two sites would count as binding.", "doubts": ["At the start, the guest lies over 1 Å from its place in the hop of the host's own atom."], "substitution_energy_eV": {"r²SCAN": 0.86, "PBEsol": 0.7, "RPBE": 0.7}, "barrier_of_the_host's_own_atom_eV": {"r²SCAN": 0.39, "PBEsol": 0.37, "RPBE": 0.39}, "vacancy's_formation_energy_with_no_guest_eV": {"r²SCAN": 1.16, "PBEsol": 1.4, "RPBE": 1.01}, "in_r²SCAN": {"with_no_vacancy": {"distance_from_the_site_Å": 0.3, "neighbours": {"Pd": {"count": 10, "shortest_Å": 2.68, "mean_Å": 2.95}, "Si": {"count": 2, "shortest_Å": 2.89, "mean_Å": 2.92}}, "charge_e": 0.64, "volume_Å³": 19.4, "moment_μB": 0.0}, "at_the_start": {"neighbours": {"Cu": {"count": 2, "shortest_Å": 2.92, "mean_Å": 3.01}, "Pd": {"count": 9, "shortest_Å": 2.7, "mean_Å": 2.9}}, "charge_e": 0.64, "volume_Å³": 20.5, "moment_μB": 0.0, "atoms_near": "Pd -1.10 1.95 1.52; Pd 1.05 -2.39 0.78; Pd 2.22 -0.25 -1.72; Pd 1.54 2.36 0.26; Pd -1.72 -2.30 -0.13; Pd 0.05 -1.97 -2.10; Pd 0.32 1.91 -2.13; Cu -2.01 1.94 -0.85; Cu -1.44 0.03 -2.74; Pd 3.04 0.09 0.83; Pd -2.73 -0.44 1.61; Si -1.06 -2.44 2.21"}}}, {"hop": 4, "cell": 3, "between_sites_of": "Pd", "no_barrier": "From both sites the guest relaxed to within 1 Å of one place, so it makes no hop between them.", "substitution_energy_eV": {"r²SCAN": 0.47, "PBEsol": 0.29, "RPBE": 0.35}, "binding_to_the_vacancy_eV": {"r²SCAN": 0.18, "PBEsol": 0.2, "RPBE": 0.17}, "barrier_of_the_host's_own_atom_eV": {"r²SCAN": 0.4, "PBEsol": 0.43, "RPBE": 0.32}, "vacancy's_formation_energy_with_no_guest_eV": {"r²SCAN": 1.15, "PBEsol": 1.27, "RPBE": 1.01}, "in_r²SCAN": {"with_no_vacancy": {"distance_from_the_site_Å": 0.3, "neighbours": {"Cu": {"count": 2, "shortest_Å": 2.67, "mean_Å": 2.76}, "Pd": {"count": 8, "shortest_Å": 2.7, "mean_Å": 2.9}, "Si": {"count": 1, "shortest_Å": 2.97, "mean_Å": 2.97}}, "charge_e": 0.56, "volume_Å³": 19.7, "moment_μB": 0.0}, "at_the_start": {"neighbours": {"Cu": {"count": 2, "shortest_Å": 2.94, "mean_Å": 3.09}, "Pd": {"count": 8, "shortest_Å": 2.79, "mean_Å": 2.96}, "Si": {"count": 1, "shortest_Å": 2.8, "mean_Å": 2.8}}, "charge_e": 0.51, "volume_Å³": 22.2, "moment_μB": 0.0, "atoms_near": "Pd 2.69 -0.74 0.19; Si -1.64 1.14 -1.96; Pd -2.36 -0.36 1.48; Pd 1.37 -0.32 2.54; Pd -0.36 -2.41 1.61; Pd 1.93 1.89 1.15; Pd -1.99 -2.05 -0.71; Cu 0.33 -1.73 -2.35; Pd 1.25 2.41 -1.50; Cu 1.39 -2.90 -0.33; Pd 2.29 0.08 -2.37; Si -0.94 -0.68 3.34"}}}], "run_times": ["r²SCAN relaxations and elastic bands in our DFT code, for a hop into a vacancy, 6 runs (99 atoms): 19 to 41 s each on one H200.", "searches for lower electronic states, and single points in r²SCAN, PBEsol and RPBE, in our DFT code, 12 runs (99 to 100 atoms): 36 to 94 s each on one H200.", "a search for paths on the learned potential PET-MAD-S 1.6, 4 runs (99 atoms): 44 to 457 s each on 4 vCPUs (Intel Xeon).", "r²SCAN relaxations in our DFT code, of a guest on the host's site, 4 runs (100 atoms): 15 to 19 s each on one H200.", "r²SCAN relaxations and elastic bands in our DFT code, for a hop into a vacancy, 2 runs (99 atoms): 30 to 39 s each on one H100.", "r²SCAN relaxation of an element's crystal in our DFT code, 2 runs (1 to 2 atoms): 9 to 18 s each on 8 vCPUs (AMD EPYC).", "PBEsol relaxation of an element's crystal in our DFT code, 2 runs (1 to 2 atoms): 9 to 12 s each on 8 vCPUs (AMD EPYC).", "RPBE relaxation of an element's crystal in our DFT code, 2 runs (1 to 2 atoms): 8 to 13 s each on 8 vCPUs (AMD EPYC).", "searches for lower electronic states, and single points in r²SCAN, PBEsol and RPBE, in our DFT code, 3 runs (100 atoms): 29 to 38 s each on one H100."]}